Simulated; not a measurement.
{"formula": "Pb(BF4)2", "space_group": "C2/m", "property": "point defect", "of": {"defect": "F vacancy", "site": ["F", "8j", 0.1177, 0.2665, 0.7154]}, "method": {"name": "r²SCAN supercell at one k-point, searched from several starting structures in PBEsol, corrected for its size, and set against HSE06's band edges", "program": "VASP 6.6.1, with our DFT code for the band edges and the permittivity, and pydefect 0.10.1 for the correction", "known_error": "Seven anion vacancies' levels were 0.6 eV from measured ones on average; formation energies were 0.5 eV off for Schottky and Frenkel pairs, nearly all in halides, and a like calculation of neutral oxygen vacancies was 0.8 eV off."}, "notes": ["The band edges are HSE06's, by our DFT code, 7.5 eV apart. Aligned by the mean electrostatic potential, HSE06's valence-band top lies 0.75 eV below r²SCAN's, and its conduction-band bottom 0.28 eV above r²SCAN's, whose gap is 6.52 eV with the supercell's settings. These values leave out spin–orbit coupling, which narrows the ground state's gap by 0.72 eV. Unless it is said below, a deep level stays put while those edges move, so its depth changes by that edge's shift.", "Only the nearest neighbours are listed, so longer bonds may be left out.", "The remaining notes are on the crystal's structure and ground state.", "Without spin–orbit coupling, the gap in r²SCAN of a halide of Tl or Pb is typically about 10% too narrow.", "With spin–orbit coupling a gap in r²SCAN is usually too narrow, so it needn't be nearer the real one than the gap without."], "caution": "Some of these results are doubtful; see the notes after them.", "structure": {"cell": {"a": 12.091, "b": 4.92, "c": 4.676, "beta": 111.8}, "sites": [["Pb", "2a", 0, 0, 0], ["B", "4i", 0.347, 0, 0.3981], ["F", "4i", 0.2238, 0, 0.318], ["F", "4i", 0.4036, 0, 0.7235], ["F", "8j", 0.1177, 0.2665, 0.7154]], "relaxed_in": "r²SCAN", "starting_structure": "a calculated one, made by putting other elements into a structure from the Materials Project or the Crystallography Open Database and relaxing it with the learned potential PET-OMat"}, "values": {"stable_charges": null, "transition_levels": null, "formation_energy_with_fermi_level_at_valence_band_top_eV": null, "formation_energy_with_fermi_level_in_mid_gap_eV": null}, "ground_state": {"method": "r²SCAN", "program": "our DFT code", "energy_above_hull_meV_per_atom": 0, "magnetic_order": "none"}, "notes_on_the_results": {"notes": ["Charges from +1 to −1 were calculated, in a supercell of 88 atoms whose images lie 9.8 Å apart. There, at one mean-value k-point, away from Γ, VASP relaxed seven defect structures with PBEsol, and then, with r²SCAN, the best at each charge that the defect held. A relaxation stops, often at its first step in the second functional, once it is predicted to gain under 4 meV more in the first or 8 meV in the second, and that gain is counted. One that runs out of steps may have up to 50 meV left. The size correction (after Kumagai and Oba) uses a static permittivity taken as 12 to 151 by axis. In our DFT code's perturbation theory with r²SCAN a polar vibration is too near zero in frequency to fix the permittivity, and that vibration is taken as real and very soft. Of three sites it is on the one that is lowest at a charge of +1, by 0.28 and 0.40 eV in PBEsol. Its other charges were started only there, and on another site its levels may differ.", "The defect's levels aren't settled, since the perfect crystal itself gains by the distortion that the defect sets off.", "What follows is what came out all the same, and none of it is settled. Started from the distortion around one of the defect's states, the perfect supercell falls by 0.25 eV in PBEsol, and each state's energy may hold a gain of that kind. As the Fermi level rises through the gap, the defect's charge goes from +1 to 0, then −1. (+1/0) lies 6.18 eV above the valence-band top and 1.37 eV below the conduction-band bottom: its electron traps itself on a single Pb (one with 6 F neighbours). That comes from the closed shell's own orbital, counted from the band edge, which avoids the self-interaction that spreads such a carrier. This level moves with that edge, so HSE06's shift is no part of its depth. (0/−1) isn't settled: it comes out 6.86 eV above the valence-band top and 0.68 eV below the conduction-band bottom, but would move towards the trapped electron's level by as much as that one is too deep. The crossing (+1/−1) doesn't depend on that, and lies 6.52 eV above the valence-band top.", "At a charge of +1, its nearest B (at first 1.40 Å away) moves about 0.8 Å outwards. At a charge of −1, one Pb atom nearby moves 1.0 Å towards the site, and then has 7 F at 2.54 to 3.01 Å and 1 B at 2.65 Å. At a charge of 0 the defect has the trapped electron. 68% of its orbital is on one Pb, with 14% on another Pb nearby. The first Pb's 6 bonds to F, of 2.49 to 2.60 Å, change by between −0.06 and +0.98 Å. The Pb moves 0.93 Å relative to those neighbours.", "Formation energy, not settled: −1.17 eV with the Fermi level in mid-gap (−4.94 eV at the valence-band top and 0.55 eV at the conduction-band bottom), under the conditions of growth that favour the defect most, with a chemical potential, counted from the element at 0 K, of −4.11 eV for F, in equilibrium with elemental B and elemental Pb. Under the conditions that favour it least, it costs 3.02 eV more. Where the energy is below zero, the defect would form until it had moved the Fermi level.", "At a charge of 0 the defect can capture a hole from the valence-band top, which frees 6.18 eV. Its luminescence isn't settled, since its levels aren't, so these numbers are only for information. The atoms then move, by 15.8 amu^½ Å in mass-weighted distance, and give 2.15 eV to phonons, so the emission peaks at 4.03 eV. Of that relaxation, 0.82 eV is the correction for the cell's size, mostly for the ions' polarisation beyond it. The motion and its forces are only those within the cell. By the forces that set off that motion, the phonons' mean energy is 45 meV, and so the Huang–Rhys factor is 48. That makes the band 0.73 eV wide at half its height in the cold, and 0.87 eV at 300 K. The two states' parabolas cross 1.9 eV up, which is the classical barrier to capture without light. Any error in HSE06's gap passes into these energies."]}, "run_times": {"this_property": ["Our DFT code, r²SCAN single point, 2 runs (11 atoms): 10 s (75 k-points) and 27 s (336 k-points) on 4 vCPUs (Intel Xeon).", "Our DFT code, HSE06 single point with band energies (11 atoms, 48 k-points, bands at 2 k-points): 2.9 min on 16 vCPUs (AMD EPYC).", "Our DFT code, r²SCAN single point with band energies (11 atoms, 147 k-points, bands at 4 k-points): 12 s on 4 vCPUs (Intel Xeon).", "Our DFT code, r²SCAN DFPT Γ-point phonons, permittivity and Born charges with their ground state (11 atoms, 75 k-points, further k-points of its own for the field's response): 17 s on 16 vCPUs (Intel Xeon).", "pydefect, finite-size charge corrections, 13 runs: 2 to 3 s each on 4 vCPUs, summing to 32 s.", "Its runs, timed or not, include those on the perfect crystal, and any on an element, but not those behind its hull of competing phases."]}}